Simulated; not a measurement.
{"property": "capture of carriers at a defect's level", "host": "monoclinic HfO₂", "formula": "HfO2", "space_group": "P2_1/c", "defect": "C on a site of O next to Sr on a site of Hf", "symbol": "C_O–Sr_Hf", "level": "(-2/-3)", "lies_on": "site 1 of O's 2 kinds (4 Hf at a mean 2.20 Å in the crystal)", "method": "Every value is calculated by DFT, and not measured, in our plane-wave PAW DFT code. Each is under its method's name: the screened hybrid HSE06; DD-r²SCAN, which is r²SCAN with a share of 1/ε∞ = 0.22 of unscreened exact exchange; the middle-range hybrid HISS; or plain r²SCAN, whose gap is too narrow. The cell has 144 sites, on r²SCAN's lattice, with one mean-value k-point and smooth cutoffs centred on 510 eV (HSE06 and HISS) and 540 eV (DD-r²SCAN and r²SCAN). Each charge's start came from a search of many sites, shapes and spins in r²SCAN and HSE06, on an earlier build. HSE06 relaxed those starts. To find two states that a downhill path joins, one charge's structure is then given the other charge and relaxed. Each method relaxed both states at those spins, and followed each along the line through the minima, with closed shells kept unpolarised. Lower electronic states were searched for at both minima's structures, and not at the other points. The points take a looser SCF tolerance than the default, which moved a test's energy by under 0.2 meV. Where the carrier leaves its orbital on the defect, the difference of the two curves is extended as a straight line. Levels have Kumagai and Oba's correction (Phys. Rev. B 89, 195205), and count from that method's own band edges. The ions beyond the cell are added, as a second vibration that a point charge displaces, to the relaxation energies, Huang–Rhys factors, light, barriers and cross-sections. Cross-sections follow Alkauskas, Yan and Van de Walle (Phys. Rev. B 90, 075202), on each method's anharmonic curves. All take HSE06's electron–phonon coupling with the bands within 26 meV of the edge, uncorrected for the cell's charge, and a point charge's Sommerfeld factor at HSE06's harmonic mean mass. That analysis is by our own code. There is no spin–orbit coupling, dispersion term, vibrational entropy or narrowing of the gap by vibrations.", "lab_check": {"result": "This kind missed most of the marks that were set before it was compared with measurements. Only its levels passed. The figures are HSE06's, mostly for Si, Ge and GaN, and no gate oxide or silicon nitride was checked.", "levels": "Passed in HSE06 and DD-r²SCAN, and missed in the other two. 55 of 57 were found, and missed by 0.13 eV on average (10% of the gap), and by up to 0.67. DD-r²SCAN's missed by 0.13, HISS's by 0.18 and r²SCAN's by 0.28. Differences within a host missed by 0.14 eV, which is 90% of their mean size, though those over 0.2 eV had the right sign in 93% of pairs. The only three in oxides (Ga₂O₃ and ZnO) were all about 0.4 eV too shallow (34 to 71% of their depth). HSE06's gaps of GaN and AlN are 8% too narrow, and the other hybrids' 5 to 16% too wide. Oxides' gaps may be further off.", "relaxation_energies": "Missed. 20 were too large by 0.17 eV on average (53% of the measured mean), as an offset and not a factor, and the other hybrids' were larger still. In GaN about 0.07 eV of that comes from how the measured ones are defined. Changes within a host were good to 28%, and those over 0.1 eV had the right sign in 96% of pairs. Ten phonon energies were 37% too low, largely as they leave out the ions beyond the cell.", "light": "Missed. All 16 energies were too low, by 0.45 eV on average (17%; DD-r²SCAN's missed by 12% and HISS's by 11%) and by up to 1.3 in ZnO, though changes over 0.2 eV within a host all had the right sign. Ten widths in GaN were within 11% on average, but their order was unreliable.", "cross_sections": "Missed badly. 30 of 44 got a value. The 16 that release under three times their relaxation energy were off by a median factor of 10, and by up to 10⁵. The other 14 were off by a median factor of about 6,000, and by up to 10¹⁰ or more, nearly all too low, as were all 7 at attractive centres.", "barriers": "Missed. The cross-sections' own had a value for only 11, which missed by 0.02 eV on average, or as much as their size. Of the 16 classical barriers on the curves, 8 were under 0.1 eV, and the rest were 0.12 to 2.3 eV. So a high barrier or a small cross-section here doesn't show that the real capture is slow."}, "known_error": "A random sample, of 69 levels of 25 defects, was repeated in HSE06 in a cell about twice as large, at one k-point. In gaps over 2 eV the levels moved by 0.3% of the gap on average, the relaxation energies by 1.5% of their mean and the barriers by 5% of theirs. In narrower gaps those were 1.3%, 7% and 27%, the last mostly in a few cases. Cross-sections typically moved under twofold, but at worst by over 10⁵ (in Ge). By the later, fuller set of those repeats, about one in nine distances between the minima, and one in seven Huang–Rhys factors, moved by 10% or more. Searching 26 crossings in all coordinates changed their barriers by about 20% of their mean, and lowered 5 by over 0.1 eV. In a small cell, VASP's HSE06 repeated 172 sums of the two relaxation energies to 0.3% of their mean in the wider gaps, and to 0.5% in the narrower. In one more it ended in another electronic state, and was 55% higher. A barrier that rests on an extended curve is rough. Searching 61 defects again, with three times the random moves, found a lower state at 7 of their 183 stable charges (4%).", "definitions": "Q is the mass-weighted distance along the straight line from the higher charge's minimum (x = 0) to the lower's (x = 1). A charge's relaxation energy is its energy at the other's structure above its own minimum. Its phonon energy is from the cell's curvature along Q about that minimum, and its Huang–Rhys factor counts the phonons in its relaxation. A barrier on the curves is the least classical energy at which the two states meet, with the carrier at its band's edge. Tunnelling or a crossing off the line can make a real activation energy far lower, and a repulsive centre's field adds to it. Marcus's is (released − λ)²/4λ, for the mean relaxation energy λ, where the two are within twofold. A capture is inverted if it releases more than the final charge's relaxation energy. Light's energies are vertical ones, between the level and that band's edge. They're given where they lie in the gap and both charges keep the carrier on the defect, and don't show that it glows. A width is at half height, for a Gaussian. It takes one vibration along the line for all those in the cell, and so is narrower than they would give wherever soft and stiff ones both take part. A cross-section is for direct capture by many phonons alone, into one final structure, and is the coefficient over √(3kT/m), with the density-of-states mass. It leaves out capture through excited or hydrogen-like states, other vibrations, Auger capture and light, so a real one can be far larger. The carrier is taken to be in its band, though many oxides trap holes by themselves. A host's atom between the sites, with an empty site beside it, has sometimes just swung aside by about 1 Å, with its bonds whole. A small v is a vacancy.", "notes_with_values_in_HSE06_unless_they_name_another_method": ["In this host HSE06 traps a hole with no defect, about 0.11 eV from its band's edge. So a defect binds one only by as much as its level is deeper than that.", "Some of these results are doubtful; see the notes after them."], "band_gap_eV": {"HSE06": 5.72, "DD-r²SCAN": 6.58, "HISS": 6.58, "r²SCAN": 4.59}, "level_above_valence_band_eV": {"HSE06": 3.03, "DD-r²SCAN": 3.38, "HISS": 3.65, "r²SCAN": 2.21}, "distance_between_the_minima_u½Å": {"HSE06": 2.54, "DD-r²SCAN": 2.54, "HISS": 2.58, "r²SCAN": 2.44}, "longest_move_of_an_atom_Å": {"HSE06": 0.19, "DD-r²SCAN": 0.17, "HISS": 0.16, "r²SCAN": 0.2}, "part_of_each_relaxation_energy_from_ions_beyond_the_cell_eV": 0.28, "states": [{"charge": -2, "net_spin_μB": 0, "structure_in_HSE06": "One C lies on a 4-fold site of O, with 3 Hf at 2.21 to 2.30 Å, 1 Sr at 2.49 Å and 6 O at 2.59 to 2.86 Å. One Sr lies on a 7-fold site of Hf, with 6 O at 2.26 to 2.44 Å and 1 C at 2.49 Å. Those two atoms are 2.49 Å apart.", "relaxation_energy_eV": {"HSE06": 0.92, "DD-r²SCAN": 0.95, "HISS": 1.0, "r²SCAN": 0.84}, "phonon_energy_meV": {"HSE06": 29, "DD-r²SCAN": 29, "HISS": 30, "r²SCAN": 28}, "Huang_Rhys_factor": {"HSE06": 26.0, "DD-r²SCAN": 26.0, "HISS": 27.0, "r²SCAN": 23.0}}, {"charge": -3, "net_spin_μB": 1, "structure_in_HSE06": "One C lies on a 4-fold site of O, with 3 Hf at 2.13 to 2.18 Å, 1 Sr at 2.44 Å and 1 O at 2.65 Å. One Sr lies on a 7-fold site of Hf, with 6 O at 2.27 to 2.46 Å and 1 C at 2.44 Å. Those two atoms are 2.44 Å apart.", "relaxation_energy_eV": {"HSE06": 0.96, "DD-r²SCAN": 0.97, "HISS": 1.01, "r²SCAN": 0.9}, "phonon_energy_meV": {"HSE06": 30, "DD-r²SCAN": 30, "HISS": 30, "r²SCAN": 30}, "Huang_Rhys_factor": {"HSE06": 26.0, "DD-r²SCAN": 26.0, "HISS": 27.0, "r²SCAN": 24.0}}], "electron_capture": {"reaction": "C_O–Sr_Hf(-2) + e⁻ → C_O–Sr_Hf(-3)", "centre": "repulsive", "energy_released_eV": {"HSE06": 2.69, "DD-r²SCAN": 3.2, "HISS": 2.92, "r²SCAN": 2.38}, "Marcus's_barrier_eV": {"HSE06": 0.81, "DD-r²SCAN": 1.3, "HISS": 0.92, "r²SCAN": 0.65}, "emitted_light_eV": {"HSE06": 1.73, "DD-r²SCAN": 2.23, "HISS": 1.92, "r²SCAN": 1.48}, "its_width_at_0_K_eV": {"HSE06": 0.49, "DD-r²SCAN": 0.5, "HISS": 0.5, "r²SCAN": 0.49}, "absorbed_light_that_frees_the_carrier_eV": {"HSE06": 3.61, "DD-r²SCAN": 4.15, "HISS": 3.93, "r²SCAN": 3.22}, "direct_multiphonon_cross_section_at_300_K_cm²": {"HSE06": "under 1e-24", "DD-r²SCAN": "under 1e-24", "HISS": "under 1e-24", "r²SCAN": "under 1e-24"}, "in_HSE06": {"coupling_eV_per_u½Å": 0.006, "coupling_taken_at": "C_O–Sr_Hf(-3)", "Sommerfeld_factor_at_300_K": 0.00016}}, "hole_capture": {"reaction": "C_O–Sr_Hf(-3) + h⁺ → C_O–Sr_Hf(-2)", "centre": "attractive", "energy_released_eV": {"HSE06": 3.03, "DD-r²SCAN": 3.38, "HISS": 3.65, "r²SCAN": 2.21}, "Marcus's_barrier_eV": {"HSE06": 1.15, "DD-r²SCAN": 1.52, "HISS": 1.74, "r²SCAN": 0.51}, "emitted_light_eV": {"HSE06": 2.11, "DD-r²SCAN": 2.43, "HISS": 2.65, "r²SCAN": 1.37}, "its_width_at_0_K_eV": {"HSE06": 0.48, "DD-r²SCAN": 0.49, "HISS": 0.5, "r²SCAN": 0.46}, "absorbed_light_that_frees_the_carrier_eV": {"HSE06": 3.99, "DD-r²SCAN": 4.35, "HISS": 4.66, "r²SCAN": 3.11}, "doubts_on_the_cross_section": "In HSE06 the capture releases over three times its relaxation energy, where one vibration gives far too little, and other routes usually take over. An attractive centre often captures much faster through its hydrogen-like states.", "direct_multiphonon_cross_section_at_300_K_cm²": {"HSE06": 1.7e-24, "DD-r²SCAN": "under 1e-24", "HISS": "under 1e-24", "r²SCAN": 3.5e-19}, "in_HSE06": {"coupling_eV_per_u½Å": 0.011, "coupling_taken_at": "C_O–Sr_Hf(-2)", "Sommerfeld_factor_at_300_K": 45.0, "coefficient_at_300_K_cm³_per_s": 1.1e-17, "cross_section_cm²": {"150 K": "under 1e-24", "450 K": 3.7e-23}}}, "agreement_between_methods": {"the_level_lies": {"in the gap's upper half": "HSE06, DD-r²SCAN and HISS", "in the gap's lower half": "r²SCAN"}, "the_lower_barrier_on_the_curves_is": {"the electron's": "HSE06, DD-r²SCAN, HISS and r²SCAN"}, "the_electron's_capture_is": {"inverted": "HSE06, DD-r²SCAN, HISS and r²SCAN"}, "the_hole's_capture_is": {"inverted": "HSE06, DD-r²SCAN, HISS and r²SCAN"}, "range_of_λ_among_the_hybrids_as_percent_of_its_mean": 6}, "atoms_in_HSE06": {"orbital_that_takes_the_carrier": "By Löwdin's projections at x = 0.5 and one k-point, which can make like atoms differ, it has 64% on C1 (mostly p), and 1% on the half of the atoms that is furthest from the defect.", "bonds_and_near_distances_that_change_most_Å_from_-2_to_-3": ["Hf3–C1 2.295 → 2.175", "Hf1–C1 2.205 → 2.126", "Hf2–O11 2.066 → 2.127", "Hf3–O12 2.082 → 2.141", "Hf2–C1 2.225 → 2.167", "Hf1–O10 2.113 → 2.171"], "columns": "atom | place at x = 0, in Å from the defect's middle | move to x = 1, in Å | moments at x = 0 and 1, in μB | Bader charges likewise", "nearest_atoms": ["C1 | 0.68 -0.60 0.86 | -0.08 0.02 -0.02 | 0.00 0.57 | -1.18 -1.59", "Sr1 | -0.68 0.60 -0.86 | 0.00 0.01 -0.02 | 0.00 0.09 | 1.57 1.55", "Hf1 | 1.14 1.10 2.18 | -0.03 -0.08 -0.05 | 0.00 0.06 | 2.65 2.61", "Hf2 | 1.54 -2.07 -0.58 | -0.04 0.05 0.07 | 0.00 0.05 | 2.68 2.65", "O1 | -2.62 1.68 -1.28 | -0.02 0.01 -0.01 | 0.00 0.01 | -1.35 -1.35", "O2 | -1.89 -1.18 -0.13 | -0.05 0.03 -0.01 | 0.00 0.01 | -1.34 -1.34", "Hf3 | -1.17 -1.66 1.72 | 0.05 0.04 -0.04 | 0.00 0.06 | 2.67 2.63", "O3 | 0.10 2.19 0.66 | 0.00 0.04 -0.02 | 0.00 0.01 | -1.39 -1.39", "O4 | -1.47 -0.14 -3.02 | -0.01 -0.01 -0.01 | 0.00 0.00 | -1.35 -1.35", "O5 | 0.56 2.23 -2.18 | 0.01 0.00 -0.01 | 0.00 0.00 | -1.39 -1.39", "O6 | 1.03 -0.68 -2.04 | 0.01 0.00 -0.03 | 0.00 0.01 | -1.40 -1.40", "O8 | 0.01 -0.59 3.38 | -0.02 0.01 0.04 | 0.00 0.03 | -1.39 -1.40", "O9 | 2.85 -0.09 2.42 | 0.03 -0.02 0.01 | 0.00 0.01 | -1.35 -1.36", "O10 | 1.86 1.65 4.09 | 0.00 -0.02 -0.01 | 0.00 0.00 | -1.37 -1.37", "O11 | 2.71 -3.65 -1.20 | 0.00 0.03 -0.02 | 0.00 0.00 | -1.37 -1.37", "O12 | -2.92 -2.75 1.46 | 0.01 -0.01 -0.02 | 0.00 0.00 | -1.36 -1.36"]}, "curves_in_HSE06": {"columns": "x | Q in u½Å | the cell's energy in eV above its own minimum, of C_O–Sr_Hf(-2) | of C_O–Sr_Hf(-3). Brackets mark a point that the curve leaves out, as one charge's electrons are changing their state there or before it, and a dash one that wasn't obtained.", "points": ["-2.03 | -5.17 | 2.591 | (5.681)", "-1.48 | -3.77 | 1.396 | 4.087", "-0.97 | -2.46 | 0.598 | 2.598", "-0.47 | -1.19 | 0.140 | 1.455", "0.00 | 0.00 | 0.000 | 0.679", "0.25 | 0.64 | 0.040 | 0.383", "0.75 | 1.91 | 0.361 | 0.043", "1.00 | 2.54 | 0.640 | 0.000", "1.45 | 3.69 | 1.345 | 0.142", "1.93 | 4.91 | 2.359 | 0.603", "2.41 | 6.13 | 3.649 | 1.404", "2.91 | 7.41 | 5.241 | 2.604"]}, "host_crystal": {"primitive_cell_Å": ["5.1136 0.0000 -0.0068", "0.0000 5.1816 0.0000", "-0.8647 0.0000 5.2237"], "supercell_matrix": [[-1, 2, -1], [1, 2, 1], [2, -1, -1]], "nearest_image_Å": 12.4, "means_over_directions_in_r²SCAN": {"optical_permittivity": 4.55, "static_permittivity": 17.6, "mean_longitudinal_optical_phonon_meV": 83}, "masses_of_one_band_and_valley_in_HSE06": {"electron": {"density_of_states": 1.6, "harmonic_mean": 1.3}, "hole": {"density_of_states": 3.1, "harmonic_mean": 2.7}}}, "notes_on_the_results": {"notes_with_values_in_HSE06_unless_they_name_another_method": ["This C_O–Sr_Hf(-2) lies 0.98 eV above the lowest that was found at that charge, which lies on site 2 of O's 2 kinds (3 Hf at a mean 2.08 Å in the crystal). The level between the two charges' lowest states, which needs a change of site, is at 4.00 eV from the valence band's edge.", "At its own structure C_O–Sr_Hf(-2) has a lower electronic state than the one whose values are given: by 0.14 eV in HSE06 (net spin 0 μB), 0.29 eV in DD-r²SCAN (net spin 0 μB), 0.20 eV in HISS (net spin 0 μB) and 0.22 eV in r²SCAN (net spin 0 μB).", "At the other charge's structure C_O–Sr_Hf(-2) has a lower electronic state than the one whose values are given: by 0.24 eV in HSE06 (net spin 2 μB), 0.38 eV in DD-r²SCAN (net spin 2 μB), 0.32 eV in HISS (net spin 2 μB) and 0.29 eV in r²SCAN (net spin 0 μB).", "In the search for starts this pair at -3 lay above its separated parts at every Fermi level, so there it isn't bound, and would last only while they can't move."]}, "run_times": ["HSE06 relaxation and search for lower electronic states in our DFT code, 4 runs (144 atoms): 33 to 196 s each on one H100.", "HSE06 in our DFT code: both charges' relaxations, the points of both curves, and the searches for lower electronic states (144 atoms): 507 s on one H100.", "HSE06 relaxation of the perfect supercell, and band edges in the primitive cell, in our DFT code (144 atoms): 19 s on one H200.", "HSE06 electron–phonon couplings with the band edges in our DFT code (144 atoms): 184 s on one H100.", "DD-r²SCAN in our DFT code: both charges' relaxations, the points of both curves, and the searches for lower electronic states (144 atoms): 654 s on one H100.", "DD-r²SCAN relaxation of the perfect supercell, and band edges in the primitive cell, in our DFT code (144 atoms): 17 s on one H200.", "HISS in our DFT code: both charges' relaxations, the points of both curves, and the searches for lower electronic states (144 atoms): 752 s on one H100.", "HISS relaxation of the perfect supercell, and band edges in the primitive cell, in our DFT code (144 atoms): 49 s on one H200.", "r²SCAN in our DFT code: both charges' relaxations, the points of both curves, and the searches for lower electronic states (144 atoms): 2,786 s on 32 vCPUs (AMD EPYC 9755).", "r²SCAN relaxation of the perfect supercell, and band edges in the primitive cell, in our DFT code (144 atoms): 20 s on 32 vCPUs (AMD EPYC)."]}